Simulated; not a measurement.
{"formula": "Rb3AgPd2F9", "space_group": "P-3m1", "property": "plasma frequency and Fermi velocity", "method": {"name": "r²SCAN", "program": "The DFT code and BoltzTraP2 26.3.1", "known_error": "In our tests on 28 metals, its plasma frequencies missed the measured ones by 13% in the median and were mostly too high, most of all in the magnets Fe and FeSn, at 1.7 and 2.6 times the measured."}, "notes": ["BoltzTraP2 interpolated the bands from 303 irreducible k-points. The sums over the Fermi surface are at 300 K, without spin–orbit coupling. The plasma frequency is Drude's, unscreened. All electrons are taken to have one mean free path λ, which isn't calculated. Correlations that make electrons heavier are left out.", "These are the figures of the magnetic order that is given, and can change much with that order.", "The remaining notes are on the crystal's structure and ground state.", "Without a U, r²SCAN can turn an insulating oxide or halide with moments into a metal.", "r²SCAN can give a metal moments that are too large, or that the real one lacks, and can choose the wrong order."], "values": {"plasma_frequency_eV": 0.7, "rms_fermi_velocity_1e5_m_per_s": 1.2, "resistivity_times_mean_free_path_1e-16_ohm_m2": 135, "lowest_plasma_frequency_eV": 0.26, "highest_plasma_frequency_eV": 0.83, "resistivity_times_mean_free_path_along_best_axis_1e-16_ohm_m2": 96.2, "resistivity_times_mean_free_path_along_worst_axis_1e-16_ohm_m2": 675}, "structure": {"cell": {"a": 6.105, "c": 7.491}, "sites": [["Rb", "1a", 0, 0, 0], ["Rb", "2d", "1/3", "2/3", 0.338], ["Ag", "1b", 0, 0, 0.5], ["Pd", "2d", "1/3", "2/3", 0.8382], ["F", "3e", 0.5, 0, 0], ["F", "6i", 0.1717, 0.8283, 0.6756]], "relaxed_in": "r²SCAN", "starting_structure": "a calculated one from the Alexandria database"}, "ground_state": {"method": "r²SCAN", "program": "dft", "energy_above_hull_meV_per_atom": 13, "magnetic_order": "antiferromagnetic"}, "notes_on_the_results": {"notes": ["The plasma frequency is 0.83 eV in the ab plane and 0.26 along c, with a root mean square of 0.70. On their own k-mesh, these sums have 0.21 states per eV and atom at the Fermi level.", "The resistivity times λ is 96.2 × 10⁻¹⁶ Ω m² in the ab plane and 675 along c, with a harmonic mean of 135.", "The remaining notes are on the crystal's structure and ground state.", "The ground state's Fermi level lies about 0.2 eV below a gap of about 0.9 eV, with 2 holes between them for every 30 atoms."]}, "run_times": {"this_property": ["r²SCAN single point with band energies, 5 runs (30 atoms, 243 k-points, spin-polarised): from 73 s (bands at 68 k-points) to 3.8 min (bands at 320 k-points) on 16 vCPUs, summing to 11 min.", "BoltzTraP2, band interpolation and Boltzmann transport, 3 runs (30 atoms, 4 bands): from 2 s (31 irreducible k-points) to 3 s (303 irreducible k-points) on 4 vCPUs (AMD EPYC), summing to 7 s.", "Together these used 2.8 vCPU-hours."]}}